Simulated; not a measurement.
{"formula": "VFeNiPt", "space_group": "I-4m2", "property": "magnetic ground state among collinear orders", "method": {"name": "r²SCAN", "program": "dft", "known_error": "On metals of V to Ni other than oxides and halides in our tests, it told rightly whether a magnet has a net moment or is an antiferromagnet in 82 of 96, made strong magnets' net moments 14% too large on average, and gave moments to 13 of 22 that have no magnetic order. Its competing phases and elements may have used any of our builds. Put on one zero, their energies agreed within 0.13 meV per atom in nine of ten, but about one magnetic run in fifty ended in another state."}, "notes": ["The moments are spins alone, and a site's is that within a sphere whose radius is about 0.4 of its atom's shortest bond.", "The values with spin–orbit coupling rest on a further run, with no atom moved and the spins started along c. All the others leave it out.", "Moments that are too large can reverse the polarisation's sign, as they do in iron.", "r²SCAN puts the magnetic metals Cr, Fe and Co too low in energy beside many of their compounds, so one that has been made can seem unstable, most of all where that element is among its competing phases.", "In our tests r²SCAN made most magnetic metals' net moments too large, a few by over half. A weak moment can be several times too large, and even a large one may not be real."], "caution": "Some of these results are doubtful; see the notes after them.", "values": {"magnetic_order": "ferrimagnetic", "kind_of_order_is_decided_in_this_method": true, "net_moment_μB_per_formula_unit": 1.51, "magnetisation_T": 0.34, "site_moments_μB": {"V": -1.62, "Fe": 2.87, "Ni": 0.45, "Pt": 0.18}, "spin_polarisation_at_fermi_level_percent": -56, "with_spin_orbit": {"sizes_of_spin_moments_μB": {"V": 1.59, "Fe": 2.86, "Ni": 0.44, "Pt": 0.18}, "net_spin_moment_μB_per_formula_unit": 1.52}, "without_it_on_the_same_k_points": {"sizes_of_spin_moments_μB": {"V": 1.62, "Fe": 2.87, "Ni": 0.45, "Pt": 0.18}, "net_spin_moment_μB_per_formula_unit": 1.51}, "list_of_orders": [{"order": "the ground state's order (spins opposed in all of the Fe–V pairs at 2.63 Å, none of the V–V pairs at 3.71 Å and none of the Fe–Fe pairs at 3.71 Å)", "energy_meV_per_magnetic_atom": 0}, {"order": "spins opposed in 3/4 of the Fe–V pairs at 2.63 Å, half of the V–V pairs at 3.71 Å and half of the Fe–Fe pairs at 3.71 Å (0.8 μB on V)", "energy_meV_per_magnetic_atom": 115}, {"order": "spins opposed in half of the Fe–V pairs at 2.63 Å, all of the V–V pairs at 3.71 Å and none of the Fe–Fe pairs at 3.71 Å (1.1 μB on V)", "energy_meV_per_magnetic_atom": 147}]}, "structure": {"cell": {"a": 3.714, "c": 7.43}, "sites": [["V", "2a", 0, 0, 0], ["Fe", "2c", 0, 0.5, 0.25], ["Ni", "2b", 0, 0, 0.5], ["Pt", "2d", 0, 0.5, 0.75]], "relaxed_in": "r²SCAN", "starting_structure": "a calculated one from the Alexandria database"}, "ground_state": {"method": "r²SCAN", "program": "dft", "energy_above_hull_meV_per_atom": 70}, "notes_on_the_results": {"notes": ["By their coarse meshes of k-points, the list's energies can be several meV off.", "The polarisation is averaged over about 0.1 eV, and is negative since it favours the minority spin.", "Spins are opposed in all of the Fe–V pairs at 2.63 Å and in none of the Fe–Fe pairs at 3.71 Å.", "This is the lowest state found from 11 collinear starts. The list's distances and energies, per V or Fe atom, are from rougher runs with fewer k-points, on the structure relaxed from parallel spins. Some spins of a parallel start turned over by themselves, so there is no relaxed parallel state to compare with. The list leaves out further states, from +158 up."]}}